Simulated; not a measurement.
{"title": "Selective deposition: HfI₄ [hafnium tetraiodide] on a layer of the inhibitor AcOH [acetic acid] on bare W(110)", "layer": {"each_molecule_binds_by": "AcOH → C₂H₃O₂* + ½ H₂", "molecules_in_the_full_cell": 11, "molecules_per_nm2": 7.4, "note": "The layer is taken as given here, whether or not it would form and last at a process's temperature."}, "notation": "A star marks what is bound to the surface, and an inhibitor's group is written as its formula in square brackets.", "series": [{"series": "Selective deposition: HfI₄ [hafnium tetraiodide] on a layer of AcOH [acetic acid] on each surface", "what_changes": "the surface"}, {"series": "Selective deposition: each precursor on a layer of AcOH [acetic acid] on bare W(110)", "what_changes": "the precursor"}, {"series": "Selective deposition: HfI₄ [hafnium tetraiodide] on a layer of each inhibitor on bare W(110)", "what_changes": "the inhibitor"}], "method": {"slab": "The slab was cut from the bulk crystal, with 4 atomic layers. The lowest 2 are held at the bulk's places. Its pattern was then repeated in a wider cell. Learned potentials proposed the layer's packing. For this record DFT relaxed all but the 42 held atoms of the slab's 161 (W₈₄C₂₂H₃₃O₂₂), in a periodic cell of 12.94 by 12.94 Å at 118° (1.48 nm²) that is 30 Å high. Those atoms and that height are the full layer's.", "dft": "Plane-wave PAW DFT, with a cutoff of 540 eV (around which the plane waves fade out), a 2×2 mesh of k-points shifted from Γ by 0.5 and 0.5 of a step, Gaussian smearing of 0.2 eV and a dipole correction. Each gas is one molecule in a box, at the same cutoff. Structures were converged on r²SCAN+rVV10's own forces, to 0.05 eV/Å, or at worst 0.1, unless a doubt says otherwise, by our optimiser, in which a learned potential only chooses the next point. Each energy is then a single point with a search for lower electronic states, magnetic ones included. The values in optB88-vdW and rev-vdW-DF2 are such single points on r²SCAN+rVV10's structures, and not those methods' own minima or saddles.", "search": "The structures were proposed by the potential PET-MAD (PET-MAD-S 1.6, learned from r²SCAN without spin), with D3(BJ) added. For binding, the whole precursor was dropped on the layer from up to 32 starts, and the lowest were briefly annealed with the layer. A reaction's own start counts as bound too, unless the potential's way in to it has a hump that would hinder it. A lower start behind such a hump is noted, or listed as a reaction if it binds by over 1.8 eV. Each search's energies count from the lowest, in DFT, of a few forms of the layer alone, among them any lower one that it had itself made. These reactions were searched, unless a note says otherwise: the sort that is fastest on the clean face and up to two others, at the roomiest places that the layer leaves, and the likeliest of a few sorts of attack on the inhibitor. For each, the precursor was lowered into the layer from up to 32 starts, held with its bonds half made, and annealed. The lowest structures were climbed to saddles, or scanned along those bonds. Where the top was low, the precursor was also drawn back out by stages, to look for a higher point on its way in. DFT then converged the best path's top and its products, but didn't follow the path between them. A saddle has a negative curvature in DFT along the reacting bonds, and may have soft unstable motions besides. Where none was reached, the top is a structure that springs held, without the springs' energy, which can lie above or below the true saddle. Where the way in has a top too, the values are for the one whose free energy at 500 K is estimated to be higher, and each rate takes whichever is higher by its own method and temperature. One search or more was repeated with springs that keep the face's reacting atoms or the attacked inhibitor in place, as its first path had strayed. That can also bar a real path, such as one that pulls an atom out of the face. A second learned potential also annealed some of the best structures, and its structure is used where DFT found that clearly lower. A lower pose or path, or another reaction altogether, may exist.", "states": "All of these are r²SCAN+rVV10's, unless a key names another method. An atom's number is its place in the cell, and a bonded neighbour is any atom within about 1.3 times the sum of the covalent radii, which at a saddle can be a mere contact. Energies count from the surface before the step, with any arriving gas far away. The dipole is the whole cell's, and is positive where its positive end is on top. The room above a site is the mean distance to the inhibitors' nearest heavy atom from points 1.5, 3 and 4.5 Å above it, each counted up to 6 Å. Positions are those of the precursor and the atoms that hold it, with the vacuum along +z.", "rates": "Rates are by transition-state theory, from each named method's energies on r²SCAN+rVV10's structures, with a value for each temperature. The spread is the range of the methods' logarithms. rev-vdW-DF2 and optB88-vdW are close kin, so their agreement shows little. Gases are ideal, with their translation, rigid rotation, symmetry number and spin. Vibrations from the clean face are r²SCAN+rVV10's harmonic ones for the same sort of state without the inhibitor, so they leave out any entropy that crowding takes. Estimated vibrations come from a rule of ours, which turns a gas's rigid motions into soft vibrations and is fitted to calculated ones, so their prefactors are only typical ones. On 919 calculated states, most of them outside that fit, it misses the free energy's thermal part by 12% on average (about 13-fold in a rate at 280 °C), and by far more with bulky ligands, so it's shifted to match a like calculated state where there is one. Every site is taken to cover 0.2 nm², to match the calculated one, to ignore its neighbours and to trap each molecule that strikes it while it's empty. Desorption follows from that by detailed balance. “At once” marks a constant over kT/h, about 10¹³ s⁻¹, where this theory fails and no spread is given. A reaction's rate is how fast an unreacted site is converted for good, if that were its only reaction. A product can fall back until its by-product leaves, or until a further step uses it up, which is assumed to take a second. Only the time that a site spends unreacted is counted, so a rate can exceed that step's. The rate includes the wait for a molecule, so it can't exceed the collisions, and methods that all reach that limit may still differ on the barrier. Tunnelling, other conformers and a weakly bound molecule's free gliding are left out, so the spread isn't the whole error. These are single steps on an ideal face, and not rates of growth."}, "known_errors": ["This method's transition states missed our check against measurements: r²SCAN+rVV10 put 18 of 19, mostly of small molecules on silicon and metals, lower against the gas than experiments do, and was off by 0.38 eV on average (76% of their mean size, or 3.7 decades in a rate at 250 °C), and rev-vdW-DF2 by 0.30 eV (59%). A second check judged r²SCAN+rVV10's mean errors by pass marks that we fixed beforehand. Its measurements are mostly of small molecules, and its desorptions mostly of weakly bound ones, near 200 K. The 55 free-energy barriers to desorption from metals were 22% off, mostly too high, which passes, but is no better than guessing one value for all (rev-vdW-DF2 was 30% off, mostly too low, and misses). Without Au and Ag r²SCAN+rVV10's error is 32%, which would miss. The 31 on bare oxides and graphite were 18% off, which passes (rev-vdW-DF2 was 29% off, and misses). The 20 prefactors of desorption were 1.5 decades off, mostly too high, which only just passes, but is no better than guessing one value for all. The 16 free-energy barriers to a first reaction on metals were 26% off, mostly too low, which misses (rev-vdW-DF2 was 26% off, mostly too low, and misses). The 14 free-energy barriers to a layer's decomposition on metals were 51% off, mostly too high, which misses, and is no better than guessing one value for all (rev-vdW-DF2 was 50% off, and misses). The worst was four times too high, in a perfect layer that left its fragments no free site, and 3 more layers gave no value. The 10 chances that a precursor reacts at a collision were 4.2 decades off, too high in 8, which misses, and is no better than guessing one value for all (rev-vdW-DF2 was 4.0 decades off, too high in 8, and misses). About half of those references are our estimates from the dose that saturates a face, whereas the calculation is for its best site. The 12 chances that H₂ or CH₄ reacts at a collision with a metal were 1.6 decades off, too high in 12, which passes (rev-vdW-DF2 was 1.0 decades off, too high in 10, and passes). The 43 full layers' densities were 27% off, which misses. On metals the outcome was right for 42 of 43 molecules that react on heating, and 18 of 27 that leave whole, which misses. Another 5 of its slowest cases hadn't ended. No rate was checked for a precursor of Mo, Ru or Hf, on a native oxide, or for any precursor on a layer.", "The layer is one packing in a small periodic cell, on an ideal slab, and a missing molecule repeats in every cell. A real layer has a range of gaps, and boundaries and dirt, and can spread aside to make room. A co-reactant can also change it, as by hydrolysing a silane's remaining ligands. So these numbers don't say whether a real film grows. No barrier in a layer has been checked against a measurement.", "Forty cases on layers were searched again, from another seed and with twice the effort. In r²SCAN+rVV10, 76 bound states moved by 0.06 eV on average (5% of the binding), and three were lower by 0.2 to 0.9 eV. 126 reactions' tops moved by 0.15 eV (13% of their mean distance from the gas's level): 12 were lower by 0.2 to 1.3 eV, and 14 higher by 0.2 to 1.0. So the fastest rate at 250 °C moved over a hundredfold on 17 of 75 faces. Both searches share their potentials and their rules for sites, and can miss the same path.", "Outside the rates, energies are electronic ones, extrapolated to no smearing, with no zero-point, thermal or entropy terms and no spin–orbit coupling. They hold for this slab and coverage, and the slab's size wasn't varied for this case.", "These are calculated steps on ideal slabs, and no forecast of whether or where a film grows, even where the methods agree. A rule that we built on such steps called 22 of 50 published cases of selective deposition rightly (44%), where always saying “no selectivity” gets 25."], "on_the_full_layer": {"the_layer_alone": {"room_above_the_roomiest_site_Å": 1.1, "work_function_eV": 2.82, "dipole_e_Å": 1.8}, "binding": {"value": {"quantity": "adsorption energy of the whole precursor, which is negative where it binds", "eV": {"r²SCAN+rVV10": -0.51, "optB88-vdW": -0.64, "rev-vdW-DF2": -0.44}, "agreement": "The slab's 3 methods with dispersion agree on the sign, and span 0.20 eV, or 39% of r²SCAN+rVV10's value."}, "held_by": "no bond or hydrogen bond, going by distances", "shortest_distances_Å": {"its I to an inhibitor's H": 3.29}, "height_of_its_Hf_above_the_undisturbed_layer's_highest_heavy_atom_Å": 4.2, "bader_charge_of_the_bound_molecule_e": -0.11}, "reactions": [{"sort": "scission of its Hf–I bond", "equation": "HfI₄ → HfI₃* + I*"}, {"sort": "an attack at the O that anchors the inhibitor, with a ligand going to the face's W", "equation": "[C₂H₃O₂]* + HfI₄ → I* + [C₂H₃O₂]HfI₃*", "outcome": "Its products didn't keep their bonds as DFT relaxed them."}], "rates": {"celsius": [150, 250, 350], "gas_pressure_Pa": 10, "log10_collisions_with_a_site_per_second": [4.0, 3.9, 3.9], "the_whole_molecule": {"vibrations": "estimated", "entropy_of_adsorption_J_per_mol_K_at_250_C_and_1_bar": -193, "desorption": {"log10_rate_constant_per_second": {"r²SCAN+rVV10": ["at once", "at once", "at once"], "rev-vdW-DF2": ["at once", "at once", "at once"], "optB88-vdW": [11.5, 12.8, "at once"]}}, "log10_share_of_sites_taken_if_it_did_not_react": {"r²SCAN+rVV10": [-9.0, -10.0, -10.7], "rev-vdW-DF2": [-9.8, -10.7, -11.2], "optB88-vdW": [-7.5, -8.8, -9.6], "spread": [2.3, 1.9, 1.6]}}, "reactions": [{"equation": "HfI₄ → HfI₃* + I*"}]}}, "on_the_layer_with_one_molecule_missing": {"the_layer_alone": {"room_above_the_roomiest_site_Å": 2.4, "work_function_eV": 2.43, "dipole_e_Å": 2.13}, "binding": {"value": {"quantity": "adsorption energy of the whole precursor, which is negative where it binds", "eV": {"r²SCAN+rVV10": -0.55, "optB88-vdW": -0.66, "rev-vdW-DF2": -0.47}, "agreement": "The slab's 3 methods with dispersion agree on the sign, and span 0.19 eV, or 35% of r²SCAN+rVV10's value."}, "held_by": "no bond or hydrogen bond, going by distances", "shortest_distances_Å": {"its I to an inhibitor's H": 3.29}, "height_of_its_Hf_above_the_undisturbed_layer's_highest_heavy_atom_Å": 4.2, "bader_charge_of_the_bound_molecule_e": -0.19}, "reactions": [{"sort": "scission of its Hf–I bond", "equation": "HfI₄ → HfI₃* + I*", "outcome": "DFT converged a saddle, which in the learned potential leads from the whole precursor to the products.", "doubts": ["Some of these results are doubtful; see the notes after them."], "values": [{"quantity": "energy of the saddle, from the layer and the gas apart", "eV": {"r²SCAN+rVV10": 0.96, "optB88-vdW": 1.0, "rev-vdW-DF2": 1.2}, "agreement": "The slab's 3 methods with dispersion agree on the sign, and span 0.24 eV, or 25% of r²SCAN+rVV10's value."}, {"quantity": "barrier, from the bound precursor to the saddle", "eV": {"r²SCAN+rVV10": 1.5, "optB88-vdW": 1.66, "rev-vdW-DF2": 1.67}, "agreement": "The slab's 3 methods with dispersion span 0.17 eV, or 11% of r²SCAN+rVV10's value."}, {"quantity": "that top less the same reaction's on the clean face, each from its own reactants apart, in its own cell and at its own best site, which needn't be the same one", "eV": {"r²SCAN+rVV10": 6.15, "optB88-vdW": 5.47, "rev-vdW-DF2": 5.9}, "agreement": "The slab's 3 methods with dispersion agree on the sign, and span 0.68 eV, or 11% of r²SCAN+rVV10's value."}, {"quantity": "reaction energy with all the products on the surface, from the layer and the gas apart", "eV": {"r²SCAN+rVV10": 0.88, "optB88-vdW": 0.92, "rev-vdW-DF2": 1.14}, "agreement": "The slab's 3 methods with dispersion agree on the sign, and span 0.26 eV, or 30% of r²SCAN+rVV10's value."}], "states": [{"state": "the reaction's top", "energy_eV": 0.96, "lengths_Å": {"Hf155–I157": 4.11, "I157–W64": 2.79}, "height_of_its_Hf_above_the_undisturbed_layer's_highest_heavy_atom_Å": 2.0, "bonded_neighbours_Å": {"W64": "10 W at 2.74 to 3.19, I157 2.79", "Hf155": "O122 1.97, I156 2.69, I158 2.70, I159 2.70", "I157": "W64 2.79"}, "bader_charges_e": {"W64": 0.17, "Hf155": 2.15, "I157": -0.42}, "work_function_eV": 3.35, "dipole_e_Å": 1.38}, {"state": "the products on the surface", "energy_eV": 0.88, "lengths_Å": {"Hf155–I157": 4.65, "I157–W64": 2.74}, "height_of_its_Hf_above_the_undisturbed_layer's_highest_heavy_atom_Å": 1.9, "bonded_neighbours_Å": {"W64": "10 W at 2.74 to 3.18, I157 2.74", "Hf155": "O122 1.94, I159 2.68, I158 2.69, I156 2.74", "I157": "W64 2.74"}, "bader_charges_e": {"W64": 0.18, "Hf155": 2.15, "I157": -0.39}, "work_function_eV": 3.41, "dipole_e_Å": 1.33}], "positions_Å": {"the reaction's top": "W64 2.33 3.82 12.75; O122 0.25 1.78 17.00; Hf155 0.72 2.26 18.85; I156 2.22 0.45 20.16; I157 2.52 3.87 15.53; I158 -1.59 2.06 20.23; I159 1.82 4.63 19.54"}, "notes_on_the_results": {"doubts": ["The search moved inhibitors by up to 2.7 Å across the face, and the energies include that. No barrier to those moves was calculated, so the layer may block more than this shows."]}}, {"sort": "an attack at the O that anchors the inhibitor, with a ligand going to the face's W", "equation": "[C₂H₃O₂]* + HfI₄ → I* + [C₂H₃O₂]HfI₃*", "outcome": "Its products didn't keep their bonds as DFT relaxed them."}], "rates": {"celsius": [150, 250, 350], "gas_pressure_Pa": 10, "log10_collisions_with_a_site_per_second": [4.0, 3.9, 3.9], "the_whole_molecule": {"vibrations": "estimated", "entropy_of_adsorption_J_per_mol_K_at_250_C_and_1_bar": -193, "desorption": {"log10_rate_constant_per_second": {"r²SCAN+rVV10": [12.6, "at once", "at once"], "rev-vdW-DF2": ["at once", "at once", "at once"], "optB88-vdW": [11.3, 12.5, "at once"]}}, "log10_share_of_sites_taken_if_it_did_not_react": {"r²SCAN+rVV10": [-8.6, -9.7, -10.4], "rev-vdW-DF2": [-9.5, -10.4, -11.0], "optB88-vdW": [-7.3, -8.6, -9.5], "spread": [2.2, 1.8, 1.5]}}, "reactions": [{"equation": "HfI₄ → HfI₃* + I*", "note": "By r²SCAN+rVV10 at 150 °C its product mostly falls back, so its rate rests on the assumed further step, and would be higher if that is quicker, as when its parts move apart on the metal or one of them desorbs.", "vibrations": "from the clean face and estimated", "over_its_transition_state_from_the_bound_molecule": {"log10_prefactor_per_second_at_250_C": 12.1, "arrhenius_activation_energy_eV_at_250_C": {"r²SCAN+rVV10": 1.5, "rev-vdW-DF2": 1.67, "optB88-vdW": 1.66}, "log10_rate_constant_per_second": {"r²SCAN+rVV10": [-5.8, -2.3, 0.0], "rev-vdW-DF2": [-7.8, -4.0, -1.4], "optB88-vdW": [-7.6, -3.8, -1.3], "spread": [2.0, 1.7, 1.4]}}, "log10_reverse_rate_constant_per_second": {"r²SCAN+rVV10": [11.4, 11.5, 11.7], "rev-vdW-DF2": [11.5, 11.7, 11.8], "optB88-vdW": [11.4, 11.6, 11.7], "spread": [0.1, 0.2, 0.1]}, "log10_rate_of_first_reaching_its_product_per_site_per_second": {"r²SCAN+rVV10": [-14.4, -12.0, -10.4], "rev-vdW-DF2": [-17.3, -14.4, -12.4], "optB88-vdW": [-14.9, -12.4, -10.7], "spread": [2.9, 2.4, 2.0]}, "log10_rate_per_site_per_second": {"r²SCAN+rVV10": [-25.7, -23.6, -22.0], "rev-vdW-DF2": [-28.8, -26.0, -24.1], "optB88-vdW": [-26.3, -24.0, -22.4], "spread": [3.1, 2.4, 2.1]}}]}}, "run_times": ["annealing of the layer with the learned potential PET-MAD and D3(BJ), 2 runs (154 to 161 atoms): 414 to 1,145 s each on 16 vCPUs (AMD EPYC).", "search for the precursor's poses on the layer with the learned potential PET-MAD and D3(BJ), 2 runs (159 to 166 atoms): 653 to 701 s each on 16 vCPUs (AMD EPYC).", "search for the precursor's reaction in the layer with the learned potential PET-MAD and D3(BJ), 5 runs (159 to 166 atoms): 1,417 to 2,466 s each on 16 vCPUs (AMD EPYC, Intel Xeon).", "r²SCAN+rVV10 relaxation of a molecule in the DFT code, with the learned potential PET-MAD choosing the steps (5 atoms): 18 s on 8 vCPUs (AMD EPYC).", "r²SCAN+rVV10 single point of a molecule in the DFT code, with a search for lower electronic states (5 atoms): 34 s on 8 vCPUs (AMD EPYC).", "r²SCAN+rVV10 relaxation, with the learned potential PET-MAD choosing the steps, 8 runs (154 to 166 atoms): 95 to 3,562 s each on 16 vCPUs (AMD EPYC, Intel Xeon).", "anneals by molecular dynamics, and relaxations with a learned potential, and not DFT, 8 runs (159 to 166 atoms): 71 to 209 s each on one shared H100.", "r²SCAN+rVV10 single point, with a search for lower electronic states, 11 runs (154 to 166 atoms): 1,256 to 4,190 s each on 16 vCPUs (AMD EPYC, Intel Xeon).", "r²SCAN+rVV10 held relaxation, with the learned potential PET-MAD choosing the steps (166 atoms): 434 s on 16 vCPUs (Intel Xeon).", "r²SCAN+rVV10 search for a saddle in the DFT code, with the learned potential PET-MAD choosing the steps, 4 runs (159 to 166 atoms): 840 to 4,264 s each on 16 vCPUs (AMD EPYC, Intel Xeon).", "rev-vdW-DF2 single point, with a search for lower electronic states, 10 runs (154 to 166 atoms): 845 to 2,983 s each on 16 vCPUs (AMD EPYC, Intel Xeon).", "optB88-vdW single point, with a search for lower electronic states, 10 runs (154 to 166 atoms): 875 to 3,843 s each on 16 vCPUs (AMD EPYC, Intel Xeon).", "rev-vdW-DF2 single point of a molecule in the DFT code, with a search for lower electronic states (5 atoms): 20 s on 8 vCPUs (AMD EPYC).", "optB88-vdW single point of a molecule in the DFT code, with a search for lower electronic states (5 atoms): 61 s on 8 vCPUs (Intel Xeon).", "a run of the DFT code that needed more memory, 2 runs (159 atoms): 2,283 to 3,989 s each on 16 vCPUs (Intel Xeon).", "rev-vdW-DF2 single point, with a search for lower electronic states (159 atoms): 811 s on 32 vCPUs (AMD EPYC).", "optB88-vdW single point, with a search for lower electronic states (159 atoms): 1,143 s on 32 vCPUs (AMD EPYC)."]}